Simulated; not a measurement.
{"formula": "La2Ag2O2TeSe", "space_group": "P4mm", "property": "point defect", "of": {"defect": "Te vacancy"}, "method": {"name": "HSE06 supercell at one k-point, with the atoms held where r²SCAN left them after a search in PBEsol, and corrected for its size", "program": "VASP 6.6.1, with our DFT code for the band gap and the permittivities, and pydefect 0.10.1 for the correction", "known_error": "Seven anion vacancies' levels were 0.5 eV from measured ones on average."}, "notes": ["Charges from +2 to 0 were calculated, in a supercell of 64 atoms whose images lie 11.8 Å apart. There, at one mean-value k-point, away from Γ, VASP relaxed six defect structures with PBEsol, and then, with r²SCAN, the best at each charge that the defect held. A relaxation stops, often at its first step in the second functional, once it is predicted to gain under 4 meV more in the first or 8 meV in the second, and that gain is counted. One that runs out of steps may have up to 50 meV left. The size correction (after Kumagai and Oba) uses a static permittivity of 17 to 23 by axis.", "The remaining notes are on the crystal's structure and ground state.", "r²SCAN puts Cu's and Ag's filled d levels too high, so such a compound's gap is typically 0.6 to 1.1 eV too narrow, and can close.", "With spin–orbit coupling a gap in r²SCAN is usually too narrow, so it needn't be nearer the real one than the gap without."], "caution": "Some of these results are doubtful; see the notes after them.", "values": {"host_band_gap_eV": 2.05, "stable_charges": null, "transition_levels": [{"charges": "+2/+1", "above_valence_band_eV": 0.62, "below_conduction_band_eV": 1.42}, {"charges": "+1/0", "above_valence_band_eV": 0.63, "below_conduction_band_eV": 1.41}]}, "structure": {"cell": {"a": 4.183, "c": 9.701}, "sites": [["Ag", "2c", 0.5, 0, 0], ["La", "1a", 0, 0, 0.3555], ["La", "1b", 0.5, 0.5, 0.5995], ["O", "2c", 0.5, 0, 0.4788], ["Te", "1a", 0, 0, 0.7943], ["Se", "1b", 0.5, 0.5, 0.1888]], "relaxed_in": "r²SCAN", "starting_structure": "a calculated one from the Open Quantum Materials Database"}, "ground_state": {"method": "r²SCAN", "program": "our DFT code", "energy_above_hull_meV_per_atom": 3, "magnetic_order": "none"}, "notes_on_the_results": {"notes": ["VASP then ran HSE06 on three of the defect's structures and on the perfect cell, with the atoms held. Those are the states that were stable in r²SCAN or might become so, and the hybrid hasn't tested any other charge. The valence-band top is the perfect cell's highest level, moved by r²SCAN's step from its k-point to the true top, and the gap of 2.0 eV is HSE06's by our DFT code. These values leave out spin–orbit coupling, which narrows the ground state's gap by 0.19 eV.", "The study in r²SCAN has these doubts. A separate search, for the crystal's doping limits, found this defect lower, with a formation energy at the valence-band top of 3.55 eV at a charge of −1. So which charges are stable isn't settled, nor is any level or energy that this undercuts. The hybrid ran only on its structures, so a level beside a charge of −1 isn't settled here either.", "As the Fermi level rises through the gap, the defect's charge seems to go from +2 to +1, then 0. (+2/+1) lies 0.62 eV above the valence-band top and 1.42 eV below the conduction-band bottom. (+1/0) lies 0.63 eV above the valence-band top and 1.41 eV below the conduction-band bottom. No negative state was found to be stable in the gap.", "Counting from the valence-band top, the study from r²SCAN's energies, in the same gap, has (+2/+1) at 0.55 eV; (+1/0) at 0.59 eV.", "At a charge of +2, its 4 nearest Ag (at first 2.89 Å away) move about 0.15 Å outwards, and its 4 nearest La (at first 3.51 Å away) move about 0.05 Å outwards. At a charge of +1, with one unpaired electron, its 4 nearest Ag (at first 2.89 Å away) move about 0.1 Å inwards, and its 4 nearest La (at first 3.51 Å away) move about 0.05 Å outwards. At a charge of 0, its 4 nearest Ag (at first 2.89 Å away) move about 0.3 Å inwards, and its 4 nearest La (at first 3.51 Å away) move about 0.05 Å outwards.", "No run was made at a negative charge, since the search stops where PBEsol shows no level of the defect's own for more electrons, so such a state isn't ruled out.", "The charge +1 is stable by only 0.01 eV, which is within this method's error, so it may not be stable at all."]}, "run_times": {"this_property": ["Our DFT code, r²SCAN single point (8 atoms, 64 k-points): 11 s on 4 vCPUs (AMD EPYC).", "Our DFT code, HSE06 single point with band energies (8 atoms, 64 k-points, bands at 1 k-point): 46 s on 16 vCPUs (AMD EPYC).", "Our DFT code, r²SCAN single point with band energies (8 atoms, 147 k-points, bands at 4 k-points): 12 s on 4 vCPUs (AMD EPYC).", "Our DFT code, r²SCAN DFPT Γ-point phonons, permittivity and Born charges with their ground state (8 atoms, 100 k-points, further k-points of its own for the field's response): 39 s on 16 vCPUs (AMD EPYC).", "pydefect, finite-size charge corrections, 8 runs: 2 s each on 4 vCPUs, summing to 16 s.", "Its runs, timed or not, include those on the perfect crystal, and the semilocal search for the defect's structures."]}}